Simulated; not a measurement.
{"formula": "RbNaZrO3", "space_group": "C2/c", "property": "electric field gradients and quadrupole couplings", "method": {"name": "r²SCAN", "program": "dft", "known_error": "In our tests on 74 crystals, 83 quadrupole couplings of various elements lay typically 10% from the measured ones, and within 25% four times in five, though small ones can be far off."}, "notes": ["The gradients are for atoms at rest. Vzz is the tensor's principal value of largest size. A coupling is the size of eQVzz/h, for the isotope's tabulated quadrupole moment Q (Stone, IAEA, INDC(NDS)-0833, 2021). A site's number counts its element's sites in the structure's order.", "The remaining notes are on the crystal's structure and ground state.", "The gap in r²SCAN is typically 20 to 30% too narrow, by our tests."], "caution": "Some of these results are doubtful; see the notes after them.", "values": {"sites": {"Rb": {"Vzz_1e21_V_per_m2": 7.77, "asymmetry": 0.1, "isotope": "87Rb", "quadrupole_coupling_size_MHz": 25.1, "highest_NQR_line_MHz": 12.6}, "Na": {"Vzz_1e21_V_per_m2": -0.34, "asymmetry": 0.74, "Vzz_axis": "along a", "isotope": "23Na", "quadrupole_coupling_size_MHz": 0.85, "highest_NQR_line_MHz": 0.462}, "Zr": {"Vzz_1e21_V_per_m2": -5.18, "asymmetry": 0.93, "isotope": "91Zr", "quadrupole_coupling_size_MHz": 22.1, "highest_NQR_line_MHz": 5.91}, "O1": {"Vzz_1e21_V_per_m2": -1.3, "asymmetry": 0.35, "isotope": "17O", "quadrupole_coupling_size_MHz": 0.802, "highest_NQR_line_MHz": 0.235}, "O2": {"Vzz_1e21_V_per_m2": 1.0, "asymmetry": 0.34, "isotope": "17O", "quadrupole_coupling_size_MHz": 0.622, "highest_NQR_line_MHz": 0.182}}}, "structure": {"cell": {"a": 6.017, "b": 11.456, "c": 5.853, "beta": 92.68}, "sites": [["Rb", "4e", 0, 0.2321, 0.25], ["Na", "4e", 0, 0.9261, 0.25], ["Zr", "4e", 0, 0.557, 0.25], ["O", "4e", 0, 0.7242, 0.25], ["O", "8f", 0.2224, 0.4914, 0.5002]], "relaxed_in": "r²SCAN", "starting_structure": "a calculated one from the Alexandria database"}, "ground_state": {"method": "r²SCAN", "program": "dft", "energy_above_hull_meV_per_atom": 26, "magnetic_order": "none"}, "notes_on_the_results": {"notes": ["Where the asymmetry is near 1, Vzz's sign and axis say little."]}, "run_times": {"this_property": ["r²SCAN single point with electric field gradients (12 atoms, 192 k-points): 20 s on 4 vCPUs (Intel Xeon)."]}}